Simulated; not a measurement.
{"formula": "K3AlF6", "space_group": "I4/m", "property": "relaxed structure and ground state", "method": {"name": "PBE", "program": "VASP 6.6.1", "in_general": "The crystal is relaxed with density functional theory in VASP, a plane-wave PAW code, using PBE, a GGA functional, with spin. DFT starts from a learned potential's guess (PET-MAD or PET-OMat) where that lies near the starting structure, and from the starting structure too where the guess goes far. A few collinear magnetic orders are tried wherever a moment survives, and the relaxation keeps the starting symmetry unless such an order lowers it. All this is at 0 K, for perfectly ordered crystals, without zero-point energy, spin–orbit coupling, a Hubbard U or long-range dispersion forces. VASP gives the energies, forces and stresses, and our own optimiser moves the atoms and the cell, with the stress corrected for the finite cutoff.", "caveats": ["This is β-K₃AlF₆, which is stable only when hot. The form at room temperature is a far larger superstructure, with other rotations of the AlF₆ octahedra."]}, "structure": {"cell": {"a": 13.56, "c": 8.733}, "sites": [["K", "2a", 0, 0, 0], ["K", "4d", 0, 0.5, 0.25], ["K", "8h", 0.2352, 0.4103, 0], ["K", "16i", 0.1025, 0.2175, 0.229], ["Al", "2b", 0, 0, 0.5], ["Al", "8h", 0.0937, 0.6977, 0], ["F", "4e", 0, 0, 0.2916], ["F", "8h", 0.0319, 0.3559, 0], ["F", "8h", 0.037, 0.8194, 0], ["F", "8h", 0.1471, 0.5753, 0], ["F", "8h", 0.2177, 0.7553, 0], ["F", "8h", 0.3781, 0.5632, 0], ["F", "16i", 0.0949, 0.699, 0.2117]], "relaxed_in": "PBE", "starting_structure": "a calculated one from the Materials Project", "before_relaxation": {"space_group": "I4/m", "cell": {"a": 13.239, "c": 8.56}, "sites": [["K", "2a", 0, 0, 0], ["K", "4d", 0, 0.5, 0.25], ["K", "8h", 0.2368, 0.412, 0], ["K", "16i", 0.1064, 0.2148, 0.226], ["Al", "2b", 0, 0, 0.5], ["Al", "8h", 0.0927, 0.6957, 0], ["F", "4e", 0, 0, 0.2902], ["F", "8h", 0.0385, 0.3467, 0], ["F", "8h", 0.0479, 0.8236, 0], ["F", "8h", 0.1353, 0.5682, 0], ["F", "8h", 0.2222, 0.7432, 0], ["F", "8h", 0.3762, 0.5618, 0], ["F", "16i", 0.0942, 0.6976, 0.2126]]}}, "values": {"volume_Å3_per_atom": 16.06, "density_g_per_cm3": 2.67, "formation_energy_eV_per_atom": -3.16, "band_gap_eV": 6.38, "least_direct_gap_eV": 6.38, "magnetic_order": "none"}, "notes_on_the_results": {"notes": ["Relaxed K₃AlF₆: space group I4/m, 50 atoms in the primitive cell, 16.06 Å³ per atom, 2.67 g/cm³", "Neighbours: K1 has 6 F (4 at 2.50 and 2 at 2.55 Å) [KF₆ octahedron]. K2 has 12 F (4 at 2.96, 4 at 3.01 and 4 at 3.13 Å) [distorted KF₁₂ cuboctahedron]. K3 has 7 F at 2.54 to 2.85 Å [distorted KF₇ pentagonal bipyramid]. K4 has 11 F at 2.75 to 3.33 Å. Al1 and Al2 have 6 F at 1.81 to 1.86 Å [AlF₆ octahedron]. F1 and F4 have 1 Al at 1.81 to 1.82 Å and 5 K (1 at 2.54 to 2.55 and 4 at 3.02 to 3.31 Å). F2 has 1 Al at 1.85 Å and 5 K (1 at 2.85, 2 at 2.90 and 2 at 2.96 Å). F3 and F5 have 1 Al at 1.82 to 1.85 Å and 5 K (3 at 2.50 to 2.80 and 2 at 3.27 to 3.33 Å). F6 has 1 Al at 1.86 Å and 4 K (2 at 2.75, 1 at 2.77 and 1 at 2.84 Å). F7 has 1 Al at 1.85 Å and 5 K (1 at 2.57 and 4 at 2.91 to 3.17 Å). The shortest K–Al distance is 3.52 Å and K–K 3.58 Å.", "Formation energy: −3.160 eV per atom, from bcc K (space group Im-3m), fcc Al (space group Fm-3m) and F₂ molecules.", "Magnetism: no moments survive from a start with parallel spins.", "Band gap (PBE): 6.38 eV, direct, at Γ."]}, "run_times": {"this_calculation": ["The learned potential PET-MAD, first guess at the structure, which DFT may not use (50 atoms): 13 s on 4 vCPUs (Intel Xeon).", "VASP, PBE single point, 2 runs (50 atoms): 4.3 min (32 k-points) and 4.4 min (3×3×3 k-mesh, spin-polarised, light settings) on 32 vCPUs (AMD EPYC).", "The learned potential PET-OMat, finite-difference Hessian to precondition DFT's relaxation (50 atoms): 13 s on 4 vCPUs (Intel Xeon).", "VASP, PBE relaxation (50 atoms, 3×3×3 k-mesh, 6 steps): 14 min on 32 vCPUs (AMD EPYC).", "VASP, PBE single point with band energies (50 atoms, 3×3×3 k-mesh, bands at 41 k-points): 11 min on 32 vCPUs (AMD EPYC).", "Together these used 18 vCPU-hours."]}}